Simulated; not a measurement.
{"formula": "Zr6Ni7Al16", "space_group": "Fm-3m", "property": "relaxed structure and formation energy", "method": {"name": "r²SCAN", "program": "dft", "known_error": "On alloys and other crystals with few anions or none in our tests, it missed measured formation enthalpies by 0.05 eV per atom and volumes by 1.5% on average."}, "notes": ["The hull is built from a list of measured and predicted phases of these elements, in the same method. Most of those were relaxed by a learned potential and then loosely by DFT, which in a few left the potential's cell as it was.", "In our tests the cohesive energies of 22 transition metals missed by 0.4 eV per atom on average, and a compound carries its elements' errors in proportion.", "The states at the Fermi level are averaged over about 0.1 eV.", "A label such as Ni1 counts that element's sites, in the structure's order.", "The formation energy is relative to ω-Zr (lower in r²SCAN than its usual form), ferromagnetic fcc Ni and fcc Al.", "Our list of phases has no other structure of this formula, so none was compared."], "caution": "Some of these results are doubtful; see the notes after them.", "values": {"formation_energy_eV_per_atom": -0.683, "energy_above_hull_meV_per_atom": 0, "cohesive_energy_eV_per_atom": 4.96, "band_gap_eV": 0.0, "states_at_fermi_level_per_eV_per_atom": 0.43, "unenhanced_sommerfeld_coefficient_mJ_per_K2_per_mol_of_atoms": 1.02, "density_g_per_cm3": 5.32, "volume_Å3_per_atom": 14.96, "magnetic_order": "none", "dimensions_of_bonding": 3, "is_polar": false, "nearest_neighbours_Å": {"Ni–Al": 2.45, "Zr–Al": 2.85}, "neighbours": {"Zr": "8 Al (4 at 2.85 and 4 at 3.04 Å), 4 Ni at 3.08 Å and 4 Zr at 3.26 Å", "Ni1": "8 Al at 2.48 Å [cube]", "Ni2": "8 Al (4 at 2.45 and 4 at 2.65 Å) and 4 Zr at 3.08 Å [icosahedron]", "Al1": "4 Ni (1 at 2.48 and 3 at 2.65 Å), 6 Al (3 at 2.70 and 3 at 2.86 Å) and 3 Zr at 3.04 Å", "Al2": "3 Ni at 2.45 Å, 6 Al (3 at 2.70 and 3 at 2.82 Å) and 3 Zr at 2.85 Å [icosahedron]"}, "lowest_mixture_of_other_formulas": [{"formula": "ZrNiAl2", "space_group": "Cmcm", "share_of_atoms": 0.552, "formation_energy_eV_per_atom": -0.67, "structure_is_from": "Alexandria"}, {"formula": "Ni3Al4", "space_group": "Ia-3d", "share_of_atoms": 0.241, "formation_energy_eV_per_atom": -0.654, "structure_is_from": "the Materials Project"}, {"formula": "ZrAl2", "space_group": "P6_3/mmc", "share_of_atoms": 0.207, "formation_energy_eV_per_atom": -0.607, "structure_is_from": "the Materials Project"}], "energy_above_that_mixture_meV_per_atom": -29}, "structure": {"cell": {"a": 12.017}, "sites": [["Zr", "24e", 0.3081, 0, 0], ["Ni", "4a", 0, 0, 0], ["Ni", "24d", 0, 0.25, 0.25], ["Al", "32f", 0.1191, 0.1191, 0.1191], ["Al", "32f", 0.333, 0.333, 0.333]], "relaxed_in": "r²SCAN", "before_relaxation": {"source": "a calculated one from the Materials Project", "space_group": "Fm-3m", "cell": {"a": 12.104}, "sites": [["Zr", "24e", 0.3086, 0, 0], ["Ni", "4a", 0, 0, 0], ["Ni", "24d", 0, 0.25, 0.25], ["Al", "32f", 0.1192, 0.1192, 0.1192], ["Al", "32f", 0.3336, 0.3336, 0.3336]]}}, "notes_on_the_results": {"notes": ["A learned potential took the relaxation's first steps, and DFT finished it. Its relaxation looked for no distortion of lower symmetry, except any that an order of spins or orbitals brings. A separate calculation of its harmonic phonons, in the same method, gave an imaginary mode. That may mean that the crystal would distort at 0 K, but in a metal or a magnet it can also be only an error of that calculation. These values are for the structure as given.", "The relaxed crystal is itself among the listed phases, one from the Materials Project, and the Materials Project or the COD lists a sample in its space group.", "No lower state came from starting with parallel or opposed spins."]}, "run_times": {"relaxation_and_ground_state": ["The learned potential PET-OMat, first guess at the structure, which DFT may not use (29 atoms): 10 s on 4 vCPUs (Intel Xeon).", "r²SCAN single point, 10 runs: from 11 s (29 atoms, 6×6×6 k-mesh) to 2.9 min (58 atoms, 64 k-points, spin-polarised, light settings) on 4 vCPUs, summing to 11 min.", "r²SCAN single point, 3 runs (spin-polarised, light settings): from 3 s (29 atoms, 5×5×5 k-mesh) to 13 s (58 atoms, 54 k-points) on one H100 GPU, summing to 28 s.", "r²SCAN relaxation (29 atoms, 5×5×5 k-mesh, 6 steps): 2.3 min on 4 vCPUs (Intel Xeon 6975P-C).", "r²SCAN single point with band energies (29 atoms, 5×5×5 k-mesh, bands at 29 k-points): 3 s on one H100 GPU.", "Together these used 53 vCPU-minutes and 31 s of an H100."]}}